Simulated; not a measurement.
{"formula": "NaCa2IO6", "space_group": "P2_1/c", "property": "point defect", "of": {"defect": "Ca on Na's site"}, "method": {"name": "r²SCAN supercell at one k-point, searched from several starting structures in PBEsol, relaxed in VASP, given its energies by single points in our DFT code, corrected for its size, and set against HSE06's band edges", "program": "VASP 6.6.1 for the supercells' structures, with our DFT code for their energies, our DFT code for the band edges and the permittivity, and pydefect 0.10.1 for the correction", "known_error": "This sort of defect wasn't checked systematically, but donors' levels deeper than 0.1 eV were 0.4 eV from measured ones on average, and anion vacancies' 0.6 eV; formation energies were 0.5 eV off for Schottky and Frenkel pairs, nearly all in halides, and a like calculation of neutral oxygen vacancies was 0.8 eV off. All those tests but the oxygen vacancies' had VASP's energies for the supercells, and not our DFT code's. The cells weren't relaxed again in our DFT code, which would usually change the energies only slightly."}, "notes": ["Charges from +1 to −1 were calculated, in a supercell of 80 atoms whose images lie 11.0 Å apart. There, at one mean-value k-point, away from Γ, VASP relaxed twelve defect structures with PBEsol, and then, with r²SCAN, the best at each charge that the defect held. A relaxation stops, often at its first step in the second functional, once it is predicted to gain under 4 meV more in the first or 8 meV in the second, and that gain is counted. One that runs out of steps may have up to 50 meV left. The size correction (after Kumagai and Oba) uses a static permittivity of 8.8 to 12.4 by axis.", "This Ca has its usual valence at a charge of +1, so at −1 the last electrons may be trapped on the host's atoms beside it. Only the nearest neighbours are listed, so longer bonds may be left out. HSE06 often makes so wide a gap too narrow, by a few tenths of an eV or, in the widest, by over 2 eV, so levels may lie further from one edge or both than is given, and one just inside the true gap may be missed. The edges' error also passes into the formation energies of charged states, and of those with a shallow or localised carrier.", "The remaining notes are on the crystal's structure and ground state.", "The gap in r²SCAN is typically 20 to 30% too narrow, by our tests."], "caution": "Some of these results are doubtful; see the notes after them.", "structure": {"cell": {"a": 5.517, "b": 5.797, "c": 9.566, "beta": 124.07}, "sites": [["Na", "2a", 0, 0, 0], ["Ca", "4e", 0.2246, 0.0593, 0.7436], ["I", "2d", 0.5, 0, 0.5], ["O", "4e", 0.1769, 0.1749, 0.4543], ["O", "4e", 0.2636, 0.7333, 0.4276], ["O", "4e", 0.3933, 0.0565, 0.2789]], "relaxed_in": "r²SCAN", "starting_structure": "a calculated one from the Materials Project"}, "values": {"host_band_gap_eV": 4.89, "stable_charges": null, "transition_levels": [{"charges": "+1/0", "above_valence_band_eV": null, "below_conduction_band_eV": null}], "formation_energy_with_fermi_level_at_valence_band_top_eV": {"+1": -2.25, "0": null}, "formation_energy_with_fermi_level_in_mid_gap_eV": 0.19, "growth_for_these_energies": {"chemical_potentials_from_elements_at_0_K_eV": {"Ca": -5.51, "Na": -2.18}, "in_equilibrium_with": ["I₂ gas at 1000 K and 1 bar", "solid Na₅IO₆ from the Materials Project", "solid CaO from the Materials Project"]}}, "ground_state": {"method": "r²SCAN", "program": "our DFT code", "energy_above_hull_meV_per_atom": 0, "magnetic_order": "none"}, "notes_on_the_results": {"notes": ["Aligned by the mean electrostatic potential, HSE06's valence-band top lies 0.84 eV below r²SCAN's, and its conduction-band bottom 0.38 eV above r²SCAN's, whose gap is 3.66 eV with the supercell's settings. These values leave out spin–orbit coupling, which hardly changes the ground state's gap. Unless it is said below, a deep level stays put while those edges move, so its depth changes by that edge's shift.", "The formation energies and levels are from single points in our DFT code with r²SCAN, at the same k-point, on the structures that VASP relaxed: the perfect cell's and the defect's at charges of +1, 0 and −1. The elements' energies are our DFT code's too, as the chemical potentials are. The structures, the spins, the orbitals that decide which states count and the trapped electron's binding are VASP's. So are r²SCAN's own gap and band edges above.", "The level (+1/0) isn't settled: at a charge of 0, the search for a trapped electron found only one that has at most a quarter of its orbital on any one atom, and whose depth this method can't give. Such a carrier can still be a small polaron that one atom shares with its neighbours. By r²SCAN or r²SCAN+rVV10, with the self-interaction taken out, most that we examined had over two thirds of their orbital on seven atoms.", "At a charge of +1, it has 6 O at 2.26 to 2.31 Å, where Na had 6 O at 2.27 to 2.36 Å. At a charge of −1, it has 6 O at 2.15 to 2.34 Å, where Na had 6 O at 2.27 to 2.36 Å.", "By these energies the crystal can't form from I₂ and O₂ at 1000 K and 1 bar (−1.06 eV for I and −1.10 eV for O), so the growth that needs the least of those gases is taken, whether or not it is the best.", "These further numbers aren't settled. A state at a charge of 0 isn't counted, since a carrier might trap itself more deeply. If it is counted, then by r²SCAN's own states, at +1, 0 and −1, the metastable (+1/0) lies 0.67 eV below the conduction-band bottom. At a charge of 0 the search for a trapped electron found one that is bound by 1.34 eV, but only 23% of it lies on its leading atom. The distortion that traps the electron costs 1.44 eV, so that its light would peak at 2.11 eV.", "At a charge of −1, but for the move of the conduction-band bottom to HSE06's, electrons are bound hardly more deeply than in the perfect crystal, if at all, and may lie on the host. So that charge isn't counted. Whether a charge more negative than 0 is stable isn't known, since that turns on an energy that this method can't give.", "These numbers aren't settled, and are only for information. The charges that came out stable are +1 and −1. With the Fermi level at the valence-band top, the formation energy came out at 2.54 eV or less at a charge of 0 and 6.01 eV at −1. A bound isn't a run's energy, but that of the next charge with a weakly bound carrier added. Counted from the valence-band top, the runs put the level (+1/−1) at 4.13 eV.", "With the Fermi level less than 2.25 eV above the valence-band top its energy is below zero, so it would form until it had pushed the Fermi level back."]}, "run_times": {"this_property": ["Our DFT code, r²SCAN single point (20 atoms, 36 k-points): 14 s on 4 vCPUs (Intel Xeon).", "Our DFT code, HSE06 single point with band energies (20 atoms, 24 k-points, bands at 3 k-points): 67 s on 16 vCPUs (Intel Xeon).", "Our DFT code, r²SCAN single point with band energies (20 atoms, 72 k-points, bands at 4 k-points): 19 s on 4 vCPUs (Intel Xeon).", "Our DFT code, r²SCAN DFPT Γ-point phonons, permittivity and Born charges with their ground state (20 atoms, 36 k-points, further k-points of its own for the field's response): 41 s on 16 vCPUs (AMD EPYC).", "pydefect, finite-size charge corrections, 20 runs: 2 to 3 s each on 4 vCPUs (AMD EPYC), summing to 51 s.", "Our DFT code, r²SCAN single point, 4 runs (80 atoms, 1 k-point): from 55 s (charged cell) to 95 s (spin-polarised) on 4 vCPUs (Intel Xeon), summing to 4.4 min.", "Its runs, timed or not, include those on the perfect crystal, and any on an element, but not those behind its hull of competing phases."]}}